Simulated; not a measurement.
{"formula": "KMgInBr6", "space_group": "P-31c", "property": "refractive index and optical absorption", "method": {"name": "r²SCAN+rVV10 by independent particles, moved to HSE06's gap, without excitons, local fields, phonons or spin–orbit coupling", "program": "dft", "known_error": "In our tests on 54 crystals with direct gaps over 1.2 eV, it missed the refractive index measured below the gap by 3% on average, while Abbe numbers were about a quarter too high, and absorption near the edge was often only half the measured."}, "notes": ["The onsets rest on HSE06's gap, which is too narrow in such halides, and leave out excitons, which lower a real edge and so take back part of that error. In our tests on five, that gap lay from 1.5 eV under the measured edge of absorption to 0.3 above it.", "The remaining notes are on the crystal's structure and ground state.", "The gap of a halide in r²SCAN+rVV10 is typically 25 to 35% too narrow, by our tests."], "caution": "Some of these results are doubtful; see the notes after them.", "structure": {"cell": {"a": 6.906, "c": 14.037}, "sites": [["K", "2b", 0, 0, 0], ["Mg", "2c", "1/3", "2/3", 0.25], ["In", "2d", "2/3", "1/3", 0.25], ["Br", "12i", 0.0018, 0.3698, 0.1399]], "relaxed_in": "r²SCAN+rVV10", "starting_structure": "a calculated one from the Alexandria database"}, "values": {"refractive_index_at_long_wavelengths": 1.81, "electronic_permittivity": 3.28, "refractive_index_at_589_nm": 1.85, "refractive_index_at_589_nm_by_polarisation": {"across c": 1.86, "along c": 1.83}, "birefringence_at_long_wavelengths": 0.026, "birefringence_at_589_nm": 0.032, "abbe_number": 26, "onset_of_direct_absorption_at_1_per_μm_eV": 4.16, "onset_above_band_gap_eV": 0.05, "onset_of_direct_absorption_at_10_per_μm_eV": 4.4, "direct_absorption_at_589_nm_per_μm": 0, "efficiency_of_an_ideal_solar_cell_0.5_μm_thick_by_direct_absorption_percent": 0.0}, "ground_state": {"method": "r²SCAN+rVV10", "program": "dft", "energy_above_hull_meV_per_atom": 15, "magnetic_order": "none"}, "notes_on_the_results": {"notes": ["Every transition is moved up by 0.66 eV, which makes the least direct gap 4.11 eV, as in HSE06. That is also its band gap.", "The transition across r²SCAN+rVV10's least direct gap, at Γ, is weak: its Kane energy 2|p|²/m is 0.70 eV, as a mean over polarisations (1.1 across c and 0.00 along c). That is summed over the 2 transitions within about 0.03 eV of the lowest. The first transition at that point whose mean Kane energy is 1 eV or more lies 0.10 eV higher.", "Some polarisation reaches 1 per μm at 4.15 eV, and at 4.24 eV all of them do, a spread of 0.09 eV. By axis, it is first reached at 4.15 eV across c and 4.24 eV along c.", "Up to 11 eV, the mean ε₂, smoothed by 0.1 eV, has 5 peaks, of which the lowest in energy and the most prominent are 1.4 at 4.9 eV, 3.8 at 6.8 eV, 6.2 at 8.4 eV and 4.6 at 9.7 eV.", "Spin–orbit coupling, which is left out, narrows the least direct gap by 0.17 eV, and may move the onsets by as much."]}, "run_times": {"this_property": ["HSE06 single point with band energies (18 atoms, 12 k-points, bands at 3 k-points): 40 s on 16 vCPUs (Intel Xeon).", "r²SCAN+rVV10 single point with independent-particle optics (18 atoms, 32 k-points, 174 bands, k·p interpolation between the k-points): 2.1 min on 4 vCPUs (Intel Xeon).", "r²SCAN+rVV10 single point with independent-particle optics (18 atoms, 32 k-points, 1 k-point for the optics, 42 empty bands): 62 s on 4 vCPUs (Intel Xeon).", "Together these used 23 vCPU-minutes."]}}